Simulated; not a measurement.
{"formula": "Na6ZnSi2", "space_group": "C2/m", "property": "band gap", "method": {"name": "HSE06, without phonons or spin–orbit coupling, but for the values that name the coupling", "program": "dft", "known_error": "In our tests on 27 semiconductors to which it gave under 1 eV, HSE06 missed the measured gap by 0.2 eV on average."}, "notes": ["Coordinates of k are in the reciprocal axes of the conventional cell."], "values": {"band_gap_eV": 0.26, "gap_type": "indirect", "valence_top_at": "zone-boundary point k = (0, 0, 0.5)", "conduction_bottom_at": "zone-boundary point k = (1, 0, −0.5)", "least_direct_gap_eV": 0.42, "least_direct_gap_at": "Γ", "band_gap_with_spin_orbit_eV": 0.26}, "structure": {"cell": {"a": 9.617, "b": 5.186, "c": 8.901, "beta": 99.91}, "sites": [["Na", "4i", 0.1775, 0, 0.5823], ["Na", "4i", 0.2917, 0, 0.9234], ["Na", "4i", 0.4659, 0, 0.2701], ["Zn", "2a", 0, 0, 0], ["Si", "4i", 0.14, 0, 0.2422]], "relaxed_in": "r²SCAN", "starting_structure": "a calculated one from the Alexandria database"}, "ground_state": {"method": "r²SCAN", "program": "dft", "energy_above_hull_meV_per_atom": 15, "band_gap_eV": 0.16, "magnetic_order": "none"}, "notes_on_the_results": {"notes": ["Spin–orbit coupling doesn't change the gap in r²SCAN on this structure, and so is taken not to change HSE06's."]}, "run_times": {"this_property": ["HSE06 single point with band energies, 2 runs (9 atoms, 81 k-points): 21 s (bands at 5 k-points) and 32 s (bands at 9 k-points) on 16 vCPUs (Intel Xeon).", "r²SCAN+SOC single point with band energies (9 atoms, 72 k-points, with a search for the band edges over many further k-points): 10 s on 16 vCPUs (Intel Xeon).", "Together these used 17 vCPU-minutes.", "Of these, the runs added for a study of the band edges with spin–orbit coupling (methods run: r²SCAN+SOC) used 2.7 vCPU-minutes.", "A calculation may also rest on runs that weren't added for it."]}}